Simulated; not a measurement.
{"formula": "SrIr", "space_group": "P6_3/mmc", "property": "plasma frequency and Fermi velocity", "method": {"name": "r²SCAN+rVV10", "program": "The DFT code and BoltzTraP2 26.3.1", "known_error": "In our tests on 28 metals, its plasma frequencies missed the measured ones by 13% in the median and were mostly too high, most of all in the magnets Fe and FeSn, at 1.7 and 2.6 times the measured."}, "notes": ["BoltzTraP2 interpolated the bands from 192 irreducible k-points. The sums over the Fermi surface are at 300 K, without spin–orbit coupling. The plasma frequency is Drude's, unscreened. All electrons are taken to have one mean free path λ, which isn't calculated. Correlations that make electrons heavier are left out.", "These are the figures of the magnetic order that is given, and can change much with that order.", "The remaining notes are on the crystal's structure and ground state.", "The magnetic orders were compared without spin–orbit coupling, which is strong on Ir, and can change which is lowest.", "r²SCAN+rVV10 can give a metal moments that are too large, or that the real one lacks, and can choose the wrong order."], "caution": "The crystal's structure or ground state is in some doubt; see the notes after the results.", "structure": {"cell": {"a": 4.31, "c": 16.382}, "sites": [["Sr", "4f", "1/3", "2/3", 0.6264], ["Ir", "2b", 0, 0, 0.25], ["Ir", "2c", "1/3", "2/3", 0.25]], "relaxed_in": "r²SCAN+rVV10", "starting_structure": "a calculated one from the Alexandria database"}, "values": {"plasma_frequency_eV": 3.17, "rms_fermi_velocity_1e5_m_per_s": 4.16, "resistivity_times_mean_free_path_1e-16_ohm_m2": 22.0, "lowest_plasma_frequency_eV": 0.99, "highest_plasma_frequency_eV": 3.82, "resistivity_times_mean_free_path_along_best_axis_1e-16_ohm_m2": 15.2, "resistivity_times_mean_free_path_along_worst_axis_1e-16_ohm_m2": 217}, "ground_state": {"method": "r²SCAN+rVV10", "program": "dft", "energy_above_hull_meV_per_atom": 42, "magnetic_order": "antiferromagnetic"}, "notes_on_the_results": {"notes": ["The plasma frequency is 3.82 eV in the ab plane and 0.99 along c, with a root mean square of 3.17. On their own k-mesh, these sums have 0.73 states per eV and atom at the Fermi level.", "The resistivity times λ is 15.2 × 10⁻¹⁶ Ω m² in the ab plane and 217 along c, with a harmonic mean of 22.0.", "The remaining notes are on the crystal's structure and ground state.", "The crystal lies 42 meV per atom above another structure of this formula, one built by analogy with a form of CaIr, in space group P6_3/mmc too but with its atoms arranged differently."]}, "run_times": {"this_property": ["r²SCAN+rVV10 single point with band energies, 5 runs (8 atoms, 432 k-points, spin-polarised): from 36 s (bands at 32 k-points) to 66 s (bands at 192 k-points) on 16 vCPUs (Intel Xeon), summing to 4.5 min.", "BoltzTraP2, band interpolation and Boltzmann transport, 3 runs (8 atoms, 16 bands): from 5 s (32 irreducible k-points) to 9 s (192 irreducible k-points) on 4 vCPUs (AMD EPYC), summing to 19 s.", "Together these used 74 vCPU-minutes."]}}